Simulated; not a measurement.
{"formula": "BaP", "space_group": "P-62m", "property": "infrared spectrum", "method": {"name": "r²SCAN+rVV10, from the harmonic vibrations at Γ and the Born charges, with the response to a field in r²SCAN", "program": "dft", "known_error": "In our tests of r²SCAN on 200 measured infrared and Raman lines of 41 crystals, half of the frequencies were within 1.6% and nine in ten within 7%, soft ones worst, but no intensity was compared with a measurement."}, "notes": ["By symmetry, the optical modes are 4A1′ + 5E″, seen in Raman spectra alone; 3A2″, seen in infrared spectra alone; 6E′, seen in both Raman and infrared spectra; and A1″ + 3A2′, seen in neither.", "Only a few kinds of bond are examined in naming a mode's motion, so it may also stretch others.", "The lines are at their harmonic, transverse frequencies. Stability away from Γ wasn't calculated. Intensities are areas, averaged over directions and for a mole of the formula as it's written. A relative one has the largest as 100, and is null where symmetry forbids the line. Brackets give the direction of the field that is absorbed. Only the main shares of the kinetic energy are given."], "caution": "The crystal's structure or ground state is in some doubt; see the notes after the results.", "values": {"infrared_active_lines": 9, "strongest_line_cm-1": 184, "its_intensity_km_per_mol": 273, "total_intensity_km_per_mol": 633, "highest_polar_longitudinal_frequency_cm-1": 243, "lines": [{"frequency_cm-1": 73, "symmetry": "E″", "relative_intensity": null, "raman_active": true, "kinetic_energy": "Ba 91%"}, {"frequency_cm-1": 78, "symmetry": "E″", "relative_intensity": null, "raman_active": true, "kinetic_energy": "Ba 96%"}, {"frequency_cm-1": 78, "symmetry": "E′ (⊥ c)", "relative_intensity": 2, "raman_active": true, "kinetic_energy": "Ba 98%"}, {"frequency_cm-1": 80, "symmetry": "A2′", "relative_intensity": null, "raman_active": false, "kinetic_energy": "Ba 100%"}, {"frequency_cm-1": 84, "symmetry": "A1′", "relative_intensity": null, "raman_active": true, "kinetic_energy": "Ba 100%"}, {"frequency_cm-1": 93, "symmetry": "E′ (⊥ c)", "relative_intensity": 0, "raman_active": true, "kinetic_energy": "Ba 94%"}, {"frequency_cm-1": 95, "symmetry": "E′ (⊥ c)", "relative_intensity": 1, "raman_active": true, "kinetic_energy": "Ba 92%"}, {"frequency_cm-1": 109, "symmetry": "A2″ (∥ c)", "relative_intensity": 4, "raman_active": false, "kinetic_energy": "Ba 94%"}, {"frequency_cm-1": 117, "symmetry": "A2′", "relative_intensity": null, "raman_active": false, "kinetic_energy": "Ba 100%"}, {"frequency_cm-1": 119, "symmetry": "A1′", "relative_intensity": null, "raman_active": true, "kinetic_energy": "Ba 100%"}, {"frequency_cm-1": 127, "symmetry": "A2″ (∥ c)", "relative_intensity": 60, "raman_active": false, "kinetic_energy": "P 88%", "motion": "shifts P₂ groups"}, {"frequency_cm-1": 129, "symmetry": "A1″", "relative_intensity": null, "raman_active": false, "kinetic_energy": "P 100%", "motion": "shifts P₂ groups"}, {"frequency_cm-1": 138, "symmetry": "E″", "relative_intensity": null, "raman_active": true, "kinetic_energy": "P 94%", "motion": "turns P₂ groups"}, {"frequency_cm-1": 156, "symmetry": "A2″ (∥ c)", "relative_intensity": 24, "raman_active": false, "kinetic_energy": "P 88%", "motion": "shifts P₂ groups"}, {"frequency_cm-1": 179, "symmetry": "E″", "relative_intensity": null, "raman_active": true, "kinetic_energy": "P 96%", "motion": "turns P₂ groups"}, {"frequency_cm-1": 184, "symmetry": "E′ (⊥ c)", "relative_intensity": 100, "raman_active": true, "kinetic_energy": "P 86%", "motion": "shifts P₂ groups"}, {"frequency_cm-1": 189, "symmetry": "E″", "relative_intensity": null, "raman_active": true, "kinetic_energy": "P 98%", "motion": "turns P₂ groups"}, {"frequency_cm-1": 199, "symmetry": "E′ (⊥ c)", "relative_intensity": 37, "raman_active": true, "kinetic_energy": "P 90%", "motion": "shifts P₂ groups"}, {"frequency_cm-1": 204, "symmetry": "E′ (⊥ c)", "relative_intensity": 3, "raman_active": true, "kinetic_energy": "P 90%", "motion": "shifts P₂ groups"}, {"frequency_cm-1": 367, "symmetry": "A2′", "relative_intensity": null, "raman_active": false, "kinetic_energy": "P 100%", "motion": "stretches P–P"}, {"frequency_cm-1": 373, "symmetry": "A1′", "relative_intensity": null, "raman_active": true, "kinetic_energy": "P 100%", "motion": "stretches P–P"}, {"frequency_cm-1": 437, "symmetry": "A1′", "relative_intensity": null, "raman_active": true, "kinetic_energy": "P 100%", "motion": "stretches P–P"}]}, "structure": {"cell": {"a": 8.471, "c": 6.382}, "sites": [["Ba", "3f", 0.3006, 0, 0], ["Ba", "3g", 0.6375, 0, 0.5], ["P", "2e", 0, 0, 0.3252], ["P", "4h", "1/3", "2/3", 0.1799]], "relaxed_in": "r²SCAN+rVV10", "starting_structure": "a calculated one from the Open Quantum Materials Database"}, "ground_state": {"method": "r²SCAN+rVV10", "program": "dft", "energy_above_hull_meV_per_atom": 3, "magnetic_order": "none"}, "notes_on_the_results": {"notes": ["The Born charges, as means over directions and each element's atoms, are 2.33 for Ba and −2.33 for P.", "The remaining notes are on the crystal's structure and ground state.", "At its size, the gap in r²SCAN+rVV10 is typically 20 to 40% too narrow, by our tests, and can be under half the real one."]}, "run_times": {"this_property": ["r²SCAN+rVV10 finite-difference Γ-point phonons with their ground state (12 atoms, 80 k-points): 59 s on 16 vCPUs (AMD EPYC).", "r²SCAN DFPT permittivity and Born charges with their ground state (12 atoms, 80 k-points, further k-points of its own for the field's response): 26 s on 16 vCPUs (AMD EPYC).", "Together these used 23 vCPU-minutes."]}}